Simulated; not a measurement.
{"formula": "Ti6CN", "space_group": "P-31c", "property": "electric field gradients and quadrupole couplings", "method": {"name": "r²SCAN", "program": "dft", "known_error": "In our tests on 74 crystals, 83 quadrupole couplings of various elements lay typically 10% from the measured ones, and within 25% four times in five, though small ones can be far off."}, "notes": ["The gradients are for atoms at rest. Vzz is the tensor's principal value of largest size. A coupling is the size of eQVzz/h, for the isotope's tabulated quadrupole moment Q (Stone, IAEA, INDC(NDS)-0833, 2021)."], "caution": "Some of these results are doubtful; see the notes after them.", "values": {"sites": {"Ti": {"Vzz_1e21_V_per_m2": -6.8, "asymmetry": 0.23, "isotope": "49Ti", "quadrupole_coupling_size_MHz": 40.6, "highest_NQR_line_MHz": 8.66}, "C": {"Vzz_1e21_V_per_m2": -0.19, "asymmetry": 0.0}, "N": {"Vzz_1e21_V_per_m2": -0.2, "asymmetry": 0.0, "Vzz_axis": "along c", "isotope": "14N", "quadrupole_coupling_size_MHz": 0.1, "highest_NQR_line_MHz": 0.075}}}, "structure": {"cell": {"a": 5.178, "c": 9.72}, "sites": [["Ti", "12i", 0.0103, 0.3317, 0.1235], ["C", "2c", "1/3", "2/3", 0.25], ["N", "2b", 0, 0, 0]], "relaxed_in": "r²SCAN", "starting_structure": "a calculated one from the Alexandria database"}, "ground_state": {"method": "r²SCAN", "program": "dft", "energy_above_hull_meV_per_atom": 58, "magnetic_order": "none"}, "notes_on_the_results": {"notes": ["By Löwdin's projections, N's p orbital along the axis of Vzz holds 1.44 electrons, and the two across it 1.43 each on average. These counts move charge from anions to cations, so they compare only between sites with like neighbours, and to about 0.03 electron. In our tests an imbalance of under 0.2 electron followed the gradient poorly.", "At Ti and C, a coarser mesh of k-points may change the gradient by up to a quarter, or by 0.04 × 10²¹ V/m² where it is small."]}, "run_times": {"this_property": ["r²SCAN single point with electric field gradients, 2 runs (16 atoms): 6 s (500 k-points) and 9 s (1,008 k-points) on 16 vCPUs (AMD EPYC).", "r²SCAN single point (16 atoms, 500 k-points): 11 s on 16 vCPUs (AMD EPYC).", "Together these used 6.9 vCPU-minutes."]}}